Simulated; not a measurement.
{"formula": "Li2WO4", "space_group": "C2/c", "property": "refractive index and optical absorption", "method": {"name": "r²SCAN by independent particles, moved to HSE06's gap, without excitons, local fields, phonons or spin–orbit coupling", "program": "dft", "known_error": "In our tests on 54 crystals with direct gaps over 1.2 eV, it missed the refractive index measured below the gap by 3% on average, while Abbe numbers were about a quarter too high, and absorption near the edge was often only half the measured."}, "notes": ["If p, d or f levels of W form a band edge, spin–orbit coupling mixes them, which can brighten a weak or forbidden transition, though not one that parity forbids, and can shrink the spread between polarisations.", "The onsets share the error of HSE06's gap. In our tests on 35 oxides of early transition metals to which it gave over 4 eV, HSE06's gap was always wider than the measured one, mostly an edge of absorption, by 1.0 eV on average.", "Coordinates of k are in the reciprocal axes of the conventional cell.", "The remaining notes are on the crystal's structure and ground state.", "A real form can lie above another if it is made at high pressure or temperature. DFT can also misrank two forms, as r²SCAN puts rutile above anatase, and hcp Co above bcc.", "In a wide-gap oxide of Ti, V, Nb, Ta, Mo or W, the gap in r²SCAN is typically 0 to 15% below the measured edge of absorption, by our tests."], "caution": "The crystal's structure or ground state is in some doubt; see the notes after the results.", "structure": {"cell": {"a": 9.755, "b": 5.917, "c": 4.986, "beta": 91.23}, "sites": [["Li", "8f", 0.1982, 0.1492, 0.2572], ["W", "4e", 0, 0.6732, 0.25], ["O", "8f", 0.1073, 0.3994, 0.0616], ["O", "8f", 0.1273, 0.1417, 0.6212]], "relaxed_in": "r²SCAN", "starting_structure": "a measured one from the Crystallography Open Database"}, "values": {"refractive_index_at_long_wavelengths": 2.02, "electronic_permittivity": 4.08, "refractive_index_at_589_nm": 2.07, "refractive_index_at_589_nm_by_polarisation": {"along b": 1.99, "along c": 2.07, "along a": 2.14}, "birefringence_at_long_wavelengths": 0.134, "birefringence_at_589_nm": 0.146, "abbe_number": 30, "onset_of_direct_absorption_at_1_per_μm_eV": 5.37, "onset_above_band_gap_eV": 0.11, "onset_of_direct_absorption_at_10_per_μm_eV": 5.39, "direct_absorption_at_589_nm_per_μm": 0, "efficiency_of_an_ideal_solar_cell_0.5_μm_thick_by_direct_absorption_percent": 0.0}, "measured": ["Measured on Li2WO4 (R-3): refractive index 1.658 (powder, at 589 nm, in the basal plane, grain immersion)."], "ground_state": {"method": "r²SCAN", "program": "dft", "energy_above_hull_meV_per_atom": 7, "magnetic_order": "none"}, "notes_on_the_results": {"notes": ["Every transition is moved up by 1.10 eV, which makes the least direct gap 5.37 eV, as in HSE06. The band gap in HSE06 is 5.26 eV, and without phonons nothing is absorbed between the two.", "The transition across r²SCAN's least direct gap, at a point near k = (0.08, 0.27, −0.06), is weak: its Kane energy 2|p|²/m is 0.57 eV, as a mean over polarisations. The first transition at that point whose mean Kane energy is 1 eV or more lies 0.90 eV higher. But absorption is strong just above that gap, so the transition across the least direct gap doesn't describe the edge.", "Some polarisation reaches 1 per μm at 5.37 eV, and at 5.45 eV all of them do, a spread of 0.09 eV. The first polarisation lies at 35° from c and the last at 28° from a, 85° apart.", "Up to 12 eV, the mean ε₂, smoothed, has peaks of 7.3 at 6.4 eV, 4.5 at 9.8 eV and 5.6 at 11.2 eV.", "The remaining notes are on the crystal's structure and ground state.", "The crystal lies 7 meV per atom above another structure of this formula, a measured one (COD 2310515) in space group R-3."]}, "run_times": {"this_property": ["HSE06 single point with band energies (14 atoms, 48 k-points, bands at 7 k-points): 16 s on 16 vCPUs (AMD EPYC).", "r²SCAN single point with independent-particle optics, 2 runs (14 atoms, 120 k-points): 23 s (1 k-point for the optics, 33 empty bands) and 3.2 min (46 empty bands) on 4 vCPUs (AMD EPYC).", "Together these used 19 vCPU-minutes."]}}